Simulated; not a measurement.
{"formula": "PbMgHg2F8", "space_group": "P2/m", "property": "band gap", "method": {"name": "HSE06, without phonons or spin–orbit coupling, but for the values that name the coupling", "program": "dft", "known_error": "In our tests on 150 semiconductors to which it gave 1 to 4 eV, HSE06 missed the measured gap by 0.3 eV on average, and was up to about 1 eV too narrow in ionic ones."}, "notes": ["HSE06's band edges were sought on its k-mesh, at points where the ground state's bands lie at or near their edges, and where its own levels pointed to a narrower gap. So a place that symmetry doesn't fix is usually taken from those bands, and is only rough.", "The change that spin–orbit coupling makes to the gap is from HSE06 made self-consistent with it.", "In our tests on five halides of Tl or Pb, HSE06's gap with the coupling was 0.4 to 1.0 eV narrower than the measured one.", "Coordinates of k are in the reciprocal axes of the conventional cell."], "structure": {"cell": {"a": 4.406, "b": 7.377, "c": 5.352, "beta": 88.6}, "sites": [["Pb", "1a", 0, 0, 0], ["Mg", "1b", 0, 0.5, 0], ["Hg", "2l", 0.5, 0.2663, 0.5], ["F", "2m", 0.4717, 0, 0.7454], ["F", "2n", 0.3688, 0.5, 0.7725], ["F", "4o", 0.1075, 0.2884, 0.2293]], "relaxed_in": "r²SCAN", "starting_structure": "a calculated one from the Alexandria database"}, "values": {"band_gap_eV": 3.82, "gap_type": "indirect", "valence_top_at": "zone-boundary point k = (0.5, 0.5, 0)", "conduction_bottom_at": "zone-boundary point k = (0, 0, 0.5)", "least_direct_gap_eV": 4.58, "least_direct_gap_at": "near k = (0.06, 0, −0.49)", "band_gap_with_spin_orbit_eV": 3.75, "least_direct_gap_with_spin_orbit_eV": 4.51}, "ground_state": {"method": "r²SCAN", "program": "dft", "energy_above_hull_meV_per_atom": 65, "band_gap_eV": 2.83, "band_gap_with_spin_orbit_eV": 2.76, "magnetic_order": "none"}, "run_times": {"this_property": ["HSE06 single point with band energies, 2 runs (12 atoms): 16 s (24 k-points, bands at 2 k-points) and 34 s (60 k-points, bands at 9 k-points) on 16 vCPUs (Intel Xeon).", "HSE06+SOC single point with band energies (12 atoms, 24 k-points, bands at 2 k-points): 61 s on 16 vCPUs (Intel Xeon).", "Together these used 30 vCPU-minutes."]}}